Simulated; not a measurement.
{"formula": "Sr2IrPtSn4", "space_group": "Amm2", "property": "electric field gradients and quadrupole couplings", "method": {"name": "r²SCAN", "program": "dft", "known_error": "These runs use's own PAW data, which differ from the ground state's."}, "notes": ["The gradients are for atoms at rest. Vzz is the tensor's principal value of largest size. A coupling is the size of eQVzz/h, for the isotope's tabulated quadrupole moment Q (Stone, IAEA, INDC(NDS)-0833, 2021). A site's number counts its element's sites in the structure's order.", "Spin–orbit coupling is left out, which can move the gradients at and beside Ir, Pt and Sn. In our tests it moved some heavy elements' by next to nothing, and Bi's in Bi₂Se₃ by over half.", "We haven't compared a gradient at Pt with measurement, so the known error doesn't cover it."], "caution": "Some of these results are doubtful; see the notes after them.", "values": {"sites": {"Sr1": {"Vzz_1e21_V_per_m2": -6.98, "asymmetry": 0.71, "isotope": "87Sr", "quadrupole_coupling_size_MHz": 51.5, "highest_NQR_line_MHz": 8.23}, "Sr2": {"Vzz_1e21_V_per_m2": -5.01, "asymmetry": 0.95, "isotope": "87Sr", "quadrupole_coupling_size_MHz": 36.9, "highest_NQR_line_MHz": 5.68}, "Ir": {"Vzz_1e21_V_per_m2": -9.47, "asymmetry": 0.23, "Vzz_axis": "along b", "isotope": "191Ir", "quadrupole_coupling_size_MHz": 187, "highest_NQR_line_MHz": 94.3}, "Pt": {"Vzz_1e21_V_per_m2": -6.79, "asymmetry": 0.32}, "Sn1": {"Vzz_1e21_V_per_m2": 16.0, "asymmetry": 0.52}, "Sn2": {"Vzz_1e21_V_per_m2": 9.96, "asymmetry": 0.11}}}, "structure": {"cell": {"a": 7.682, "b": 4.379, "c": 11.795}, "sites": [["Sr", "2a", 0, 0, 0], ["Sr", "2b", 0.5, 0, 0.1202], ["Ir", "2a", 0, 0, 0.2726], ["Pt", "2b", 0.5, 0, 0.8462], ["Sn", "4c", 0.1983, 0, 0.7151], ["Sn", "4c", 0.2955, 0, 0.4049]], "relaxed_in": "r²SCAN", "starting_structure": "a calculated one from the Open Quantum Materials Database"}, "ground_state": {"method": "r²SCAN", "program": "dft", "energy_above_hull_meV_per_atom": 9, "magnetic_order": "none"}, "notes_on_the_results": {"notes": ["By Löwdin's projections in the DFT code, Ir's d orbitals hold 8.23 electrons, and dxy + dx²−y² − (dxz + dyz)/2 − dz² is −0.02, with z along the axis of Vzz. These counts move charge from anions to cations, so they compare only between sites with like neighbours, and to about 0.03 electron. A positive imbalance makes Vzz more positive, but uneven p orbitals, which aren't counted, often outweigh it.", "The gradient at Pt is what is left of large parts that cancel.", "The gradient at Ir is less sure than the known error says.", "At Sr1, Sr2, Pt, Sn1 and Sn2, a coarser mesh of k-points may change the gradient by up to a quarter, or by 0.04 × 10²¹ V/m² where it is small.", "Where the asymmetry is near 1, Vzz's sign and axis say little."]}, "run_times": {"this_property": ["r²SCAN single point with electric field gradients (8 atoms, 2,058 k-points): 4.5 min on 4 vCPUs (Intel Xeon).", "r²SCAN single point with electric field gradients on a coarser k-mesh as a check (8 atoms, 960 k-points): 83 s on 4 vCPUs (Intel Xeon).", "r²SCAN single point (8 atoms, 540 k-points): 57 s on 4 vCPUs (AMD EPYC).", "Together these used 27 vCPU-minutes."]}}